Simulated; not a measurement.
{"formula": "Ba2CuSnS5", "space_group": "Cmc2_1", "property": "plasma frequency and Fermi velocity", "method": {"name": "r²SCAN+rVV10", "program": "The DFT code and BoltzTraP2 26.3.1", "known_error": "In our tests on 28 metals, its plasma frequencies missed the measured ones by 13% in the median and were mostly too high, most of all in the magnets Fe and FeSn, at 1.7 and 2.6 times the measured."}, "notes": ["BoltzTraP2 interpolated the bands from 338 irreducible k-points. The sums over the Fermi surface are at 300 K, without spin–orbit coupling. The plasma frequency is Drude's, unscreened. All electrons are taken to have one mean free path λ, which isn't calculated. Correlations that make electrons heavier are left out.", "These are the figures of the magnetic order that is given, and can change much with that order."], "caution": "Some of these results are doubtful; see the notes after them.", "structure": {"cell": {"a": 4.007, "b": 18.145, "c": 12.4}, "sites": [["Ba", "4a", 0, 0.1166, 0], ["Ba", "4a", 0, 0.1254, 0.3849], ["Cu", "4a", 0, 0.4352, 0.2726], ["Sn", "4a", 0, 0.2116, 0.6799], ["S", "4a", 0, 0.0701, 0.6878], ["S", "4a", 0, 0.2895, 0.0418], ["S", "4a", 0, 0.3035, 0.322], ["S", "4a", 0, 0.3473, 0.6913], ["S", "4a", 0, 0.501, 0.4247]], "relaxed_in": "r²SCAN+rVV10", "starting_structure": "a calculated one from the Alexandria database"}, "values": {"plasma_frequency_eV": 1.13, "rms_fermi_velocity_1e5_m_per_s": 2.03, "resistivity_times_mean_free_path_1e-16_ohm_m2": 80.0, "lowest_plasma_frequency_eV": 0.52, "highest_plasma_frequency_eV": 1.82, "resistivity_times_mean_free_path_along_best_axis_1e-16_ohm_m2": 32.9, "resistivity_times_mean_free_path_along_worst_axis_1e-16_ohm_m2": 283}, "ground_state": {"method": "r²SCAN+rVV10", "program": "dft", "energy_above_hull_meV_per_atom": 86, "magnetic_order": "antiferromagnetic"}, "notes_on_the_results": {"notes": ["The plasma frequency is 1.82 eV along a, 0.52 along b and 0.52 along c, with a root mean square of 1.13. On their own k-mesh, these sums have 0.30 states per eV and atom at the Fermi level.", "The resistivity times λ is 32.9 × 10⁻¹⁶ Ω m² along a, 280 along b and 283 along c, with a harmonic mean of 80.0.", "Its free electrons move almost only along one direction. Such a metal often opens a gap by a Peierls distortion, which needs a larger cell or less symmetry than the relaxation allows.", "The remaining notes are on the crystal's structure and ground state.", "DFT often gives a metal weak moments that the real one lacks, so this one's may not be real."]}, "run_times": {"this_property": ["r²SCAN+rVV10 single point with band energies, 5 runs (18 atoms, 270 k-points, spin-polarised): from 1.8 min (bands at 148 k-points) to 2.9 min (bands at 320 k-points) on 16 vCPUs (AMD EPYC), summing to 12 min.", "BoltzTraP2, band interpolation and Boltzmann transport, 3 runs (18 atoms, 12 bands): from 3 s (56 irreducible k-points) to 4 s (338 irreducible k-points) on 4 vCPUs (AMD EPYC), summing to 10 s.", "Together these used 3.2 vCPU-hours."]}}